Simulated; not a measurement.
{"step": "Al(acac)(CH3)2* → Al(CH3)2* + acac*", "abbreviations": {"acac": "acetylacetonate, C5H7O2"}, "face": "η₂-CuAl(001)", "about": "Part of a network of reactions for the thermal atomic layer deposition of CuAl on itself. The slab was cut from the crystal at rev-vdW-DF2's lattice (a = 12.064, b = 4.085, c = 6.914 Å), and is 11.3 Å thick, with its lowest 70% of atoms held and Al and Cu outermost. That cell is monoclinic, with β = 124.9°. In rev-vdW-DF2 it had the lowest surface energy of 43 endings of 6 low-index faces that aren't polar, each in its smallest cell, at chemical potentials midway between those of the film's equilibria with its two neighbouring solids. In rev-vdW-DF2's tests of this slab with Cl, CO and an adatom, a finer k-mesh than the energies' moved an energy of adsorption by up to 0.02 eV (1.6%), a wider cell (where the site was the same) by 0.01 eV (1.1%), and more held layers by 0.05 eV (3.6%), where the percentages are of those energies' mean size. The film is taken to be this form of the crystal, though it may grow in another, or be amorphous.", "method": "Plane-wave PAW DFT in our DFT code. rev-vdW-DF2 made the structures and vibrations, from starts that learned potentials proposed, and r²SCAN+rVV10, optB88-vdW and RPBE are single points on those structures. optB88-vdW is close kin to rev-vdW-DF2, so their agreement shows little, and RPBE has no dispersion, so it binds large fragments too weakly. A star marks what is adsorbed. Each fragment is alone in its cell on a clean face, where a film that grows is crowded and rough. Energies are electronic, with no zero-point energy unless they say so. The slab is Al72Cu66, with its lowest 96 atoms held, in a cell of 1.48 nm² by 30 Å, with a dipole correction. Its k-mesh is 2×2 shifted for structures and 3×3 shifted for energies, which are extrapolated from a Gaussian smearing of 0.2 eV. Each energy had a search for lower electronic states. rev-vdW-DF2's also tested for a magnet, and the other methods have spin only where it found one. Wavenumbers are with the slab held still, so by the reduced mass the stretch of a bond to one of its atoms is too low, by up to about half where that atom is much the lighter. Reactants and products are each at their lowest found, and apart, from runs that aren't among those timed here. Free molecules and solids were relaxed in rev-vdW-DF2 too, in cells and meshes of their own, and each method has one cutoff for them and the slab. Atoms count as bonded within 1.22 times the sum of their covalent radii plus 0.1 Å, and hollows of different stacking aren't told apart.", "search": "The learned potential PET-MAD began 32 scans, and refined the lowest. Another learned potential climbed from 32 copies of the lowest tops. DFT tried 2 of the lowest paths, and a lower one may exist. Moves between sites and conformers are taken to be faster than the step. One calculator jumped between all these structures, which is the likely cause of any warning on its trajectory's energy.", "known_errors": ["Against 15 barriers of small molecules on Ru, Rh, Ir and NiAl, derived from measurements (three are those of functionals that match molecular beams, one of them RPBE), the mean absolute error was 0.41 eV (46% of the mean size) in rev-vdW-DF2, 0.50 (55%) in r²SCAN+rVV10, 0.35 (39%) in optB88-vdW and 0.16 (18%) in RPBE. On average rev-vdW-DF2 put the 7 from the gas 0.56 eV (77%) too low, the 5 splittings on the surface 0.29 eV (31%) too low and the 3 recombinations 0.28 eV (22%) too high. In rev-vdW-DF2, 29 differences between them of over 0.2 eV (0.87 on average) were 58% off, and 86% had the right sign. So rev-vdW-DF2 missed our pass mark (0.2 eV and 25%, with differences under 50% off and 85% right in sign). RPBE met it. Trends between faces are barely tested. No measured case had a halogen, a precursor or a large ligand, or was on Mo or a silicide.", "In all 26 whole reactions that were checked against tabulated enthalpies (of metal halides, carbonyls and RuO₄), all four methods put the way from the gaseous precursor to the film too far uphill, by a mean 1.6 to 1.9 eV a molecule (47% to 57% of the mean size). Their spread doesn't show this error, and how it's shared among the steps is unknown.", "A random 162 steps were searched again on PET-MAD alone, about three times as hard and from another seed. In rev-vdW-DF2 its top was over 0.1 eV lower (about 14% of a typical barrier) in 24, and that much higher in 11. Only 10 of the lower ones were converged saddles that lead to the products, and those were at most 0.5 eV lower.", "As a test of the program alone, VASP made r²SCAN+rVV10 single points on the same structures for 1099 steps of smaller fragments without spin. Its barriers differed from our DFT code's by a mean 0.004 eV (0.6% of their mean size), and by at most 0.03."], "outcome": "On the lowest proposed path DFT couldn't converge this step's saddle, so the barrier is only an estimate, which may be too high or too low. The top is no stationary point: DFT relaxed it with its reacting coordinates held where PET-MAD's path was highest, and with springs on any other bond within the adsorbate that was about to part. ", "reaction_energy_eV": {"rev-vdW-DF2": 0.94, "r²SCAN+rVV10": 0.97, "optB88-vdW": 1.04, "RPBE": 0.39, "range": "0.65 eV, 78% of their mean size (0.10 eV without RPBE)", "signs": "agree"}, "in_rev-vdW-DF2": {"apart": {"Al(acac)(CH3)2*": "O to 1 Al (×2); C to 1 Al", "Al(CH3)2*": "Al to 3 Al and 2 Cu; C to 1 Al", "acac*": "O to 1 Al (×2)"}, "at_the_top": {"bonds_to_the_slab_Å": {"Al1–Cu(s)": [2.33], "Al1–Al(s)": [2.7, 3.05], "C2–Al(s)": [2.28], "O15–Al(s)": [1.82], "C16–Al(s)": [2.38], "O23–Al(s)": [1.85]}, "own_bonds_Å": {"Al1–C2": 2.13, "Al1–C6": 1.97, "C10–C14": 1.5, "C14–O15": 1.3, "C14–C16": 1.43, "C16–C18": 1.42, "C18–C19": 1.5, "C18–O23": 1.32}, "bader_charge_e": -1.11, "bader_charges_e": {"Al1": 1.96, "C2": -0.89, "C6": -0.7, "C10": 0.02, "C14": 0.69, "O15": -1.36, "C16": -0.3, "C18": 0.65, "C19": 0.02, "O23": -1.38}, "work_function_eV": {"clean": 4.1, "with_it": 3.56}, "d_band_centre_of_the_bonded_atoms_when_clean_eV": -3.42, "largest_move_of_a_slab_atom_Å": 0.3, "wavenumbers_cm-1": "56i 6 60 75 88 97 100 104 116 140 159 165 166 175 204 230 232 267 281 314 367 398 417 449 496 515 524 591 615 630 636 685 855 878 907 958 971 995 1004 1160 1169 1202 1218 1321 1336 1339 1354 1361 1380 1392 1396 1397 1401 1419 1423 1456 2875 2891 2897 2925 2930 2935 2936 2975 3010 3017 3034 3035 3060", "structure_Å": "Al1 0.00 0.00 2.05; C2 0.99 1.86 2.34; H3 1.43 2.77 1.88; H4 1.86 1.40 2.85; H5 0.30 2.26 3.10; C6 -0.07 -0.77 3.86; H7 0.47 -0.17 4.60; H8 -1.12 -0.87 4.18; H9 0.36 -1.79 3.86; C10 -3.32 -4.15 2.98; H11 -4.40 -4.27 3.15; H12 -2.79 -4.20 3.95; H13 -2.95 -4.99 2.38; C14 -2.97 -2.84 2.33; O15 -1.75 -2.74 1.89; C16 -3.91 -1.76 2.40; H17 -4.85 -2.06 2.87; C18 -3.73 -0.35 2.36; C19 -4.76 0.54 2.99; H20 -4.94 1.42 2.35; H21 -5.71 0.02 3.18; H22 -4.36 0.93 3.94; O23 -2.66 0.26 1.91; Al(s) 0.49 1.81 0.12; Cu(s) -0.22 -0.57 -0.19; Al(s) -2.27 0.82 0.18; Al(s) -1.02 -2.91 0.22; Al(s) -4.53 -2.02 0.11"}}, "notes": ["Whatever has over nine atoms other than H is in a wider cell than the rest. Each energy is taken against its own cell's clean slab.", "No barrier was sought between the gas and its adsorbed state."], "run_times": ["a search for a fragment's poses with the learned potential PET-MAD (161 atoms): 1,554 s on 16 vCPUs (AMD EPYC).", "a search for a step's saddles with the learned potential PET-MAD (161 atoms): 3,867 s on 16 vCPUs (AMD EPYC).", "rev-vdW-DF2 search for a saddle and its ends in our DFT code, with the learned potential PET-MAD choosing the steps (161 atoms): 5,930 s on 16 vCPUs (Intel Xeon).", "rev-vdW-DF2 relaxation of a slab in our DFT code (138 atoms): 83 s on 16 vCPUs (AMD EPYC).", "rev-vdW-DF2 single point on a slab in our DFT code, with a search for lower electronic states, 3 runs (138 to 161 atoms): 58 to 2,286 s each on 16 vCPUs (AMD EPYC, Intel Xeon).", "r²SCAN+rVV10 single point on a slab in our DFT code, with a search for lower electronic states, 2 runs (138 to 161 atoms): 311 to 738 s each on 16 vCPUs (AMD EPYC, Intel Xeon).", "optB88-vdW single point on a slab in our DFT code, with a search for lower electronic states, 2 runs (138 to 161 atoms): 155 to 238 s each on 16 vCPUs (AMD EPYC, Intel Xeon).", "RPBE single point on a slab in our DFT code, with a search for lower electronic states, 2 runs (138 to 161 atoms): 134 to 166 s each on 16 vCPUs (AMD EPYC, Intel Xeon).", "searches for saddles and their ends with a learned potential, and not DFT (161 atoms): 23 s on one shared H100.", "rev-vdW-DF2 force constants of an adsorbate by finite differences in our DFT code, 4 runs (161 atoms): 1,235 to 3,838 s each on 16 vCPUs (AMD EPYC, Intel Xeon)."]}